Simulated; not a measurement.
{"formula": "Ba2CaGa2P4", "space_group": "C2/m", "property": "phonon spectrum", "method": {"name": "harmonic phonons by finite displacements in r²SCAN+rVV10", "program": "The DFT code for the forces and phonopy 4.13 for the interpolation, with our own scripts for the force constants and sums", "known_error": "In our tests of r²SCAN on insulators without moments, the highest optical frequency at Γ, without any longitudinal shift, was typically 1.3% from the measured one (91 crystals) and the entropy at 298 K 1.2% (62), with nine in ten within about 6 and 4%, but one soft polar mode was 30% too low."}, "notes": ["The force constants are from frozen waves at 6 distinct wavevectors, on a superlattice that is at least 8 Å across.", "The LO–TO splitting is from Born charges and ε∞ found by perturbation theory with r²SCAN.", "The optical frequencies at Γ are without the shift of the longitudinal modes.", "On a superlattice under 10 Å across the displacements may be off by 5% or more, since it has few of the long waves on which they rest.", "The sums over the modes are given whether or not the crystal survives to each temperature, and leave out anharmonicity and thermal expansion.", "An instability between the calculated wavevectors could be missed, as could a weak one to a uniform strain.", "The Debye temperature is that of a Debye spectrum with the same mean frequency, and can lie far from the usual one, which rests on the sound waves.", "The dispersion's lines are in the reciprocal axes of the conventional cell, and run from Γ up to the wave that doubles the primitive cell. A point with * is interpolated, which is least sure for the lowest branches, and can make a real mode imaginary. At ζ = 0 the longitudinal modes have their shift for that direction. On a superlattice under 10 Å across, a low mode with * can be off by half or more, as one was in our test of HfVGe.", "Wavevectors q are in the reciprocal axes of the conventional cell."], "caution": "The crystal's structure or ground state is in some doubt; see the notes after the results.", "values": {"has_imaginary_modes": false, "highest_frequency_cm-1": 378, "optical_frequencies_at_gamma_cm-1": [58, 76, 76, 83, 98, 109, 114, 121, 139, 141, 151, 173, 210, 213, 221, 234, 238, 247, 253, 257, 285, 297, 341, 355], "highest_longitudinal_frequency_at_gamma_cm-1": 378, "frequencies_at_zone_boundary_cm-1": {"q = (0, 0, 1/2)": [38, 50, 58, 58, 74, 76, 85, 97, 102, 116, 122, 139, 146, 147, 175, 210, 210, 226, 236, 237, 247, 258, 259, 285, 304, 353, 371], "q = (1, 0, 0)": [49, 50, 52, 63, 80, 86, 86, 98, 102, 102, 119, 127, 144, 154, 174, 210, 231, 235, 236, 237, 247, 263, 264, 285, 297, 356, 373], "q = (1, 0, 1/2)": [50, 50, 54, 67, 77, 81, 86, 93, 96, 109, 118, 133, 144, 150, 177, 209, 224, 231, 233, 238, 248, 266, 273, 290, 297, 335, 368], "q = (1/2, 1/2, 0)": [63, 72, 72, 89, 90, 96, 107, 116, 122, 123, 131, 151, 157, 184, 194, 195, 224, 224, 253, 254, 258, 274, 276, 288, 290, 329, 347], "q = (1/2, 1/2, 1/2)": [63, 64, 71, 86, 92, 95, 112, 117, 117, 128, 130, 158, 159, 183, 189, 200, 223, 223, 247, 250, 258, 271, 277, 289, 290, 330, 344]}, "dispersion_cm-1": {"(ζ, 0, 0)": {"ζ = 0": [0, 0, 0, 58, 76, 76, 83, 98, 114, 115, 121, 139, 141, 154, 181, 210, 213, 234, 238, 247, 251, 257, 264, 285, 299, 355, 372], "ζ = 1/2*": [30, 31, 49, 57, 72, 84, 84, 96, 105, 109, 123, 137, 142, 155, 178, 210, 220, 235, 237, 243, 247, 262, 264, 285, 297, 356, 373], "ζ = 1": [49, 50, 52, 63, 80, 86, 86, 98, 102, 102, 119, 127, 144, 154, 174, 210, 231, 235, 236, 237, 247, 263, 264, 285, 297, 356, 373]}, "(0, ζ, 0)": {"ζ = 0": [0, 0, 0, 58, 75, 76, 88, 98, 109, 114, 121, 141, 141, 151, 173, 210, 213, 221, 238, 245, 253, 257, 285, 297, 310, 341, 355], "ζ = 1/2*": [62, 71, 72, 89, 91, 95, 109, 115, 118, 125, 134, 152, 155, 183, 195, 198, 217, 230, 252, 256, 256, 275, 276, 288, 290, 329, 347], "ζ = 1": [49, 50, 52, 63, 80, 86, 86, 98, 102, 102, 119, 127, 144, 154, 174, 210, 231, 235, 236, 237, 247, 263, 264, 285, 297, 356, 373]}, "(0, 0, ζ)": {"ζ = 0": [0, 0, 0, 58, 76, 76, 83, 98, 114, 121, 125, 139, 141, 159, 177, 210, 213, 221, 234, 238, 247, 256, 257, 285, 305, 355, 368], "ζ = 1/4*": [25, 27, 54, 58, 68, 80, 80, 92, 115, 116, 124, 139, 141, 155, 176, 210, 212, 224, 235, 238, 247, 257, 258, 285, 304, 354, 370], "ζ = 1/2": [38, 50, 58, 58, 74, 76, 85, 97, 102, 116, 122, 139, 146, 147, 175, 210, 210, 226, 236, 237, 247, 258, 259, 285, 304, 353, 371]}}, "density_of_states": {"bin_width_cm-1": 20, "percent_of_modes": [0, 1, 4, 11, 11, 10, 7, 7, 4, 3, 6, 6, 10, 7, 7, 1, 2, 4, 1]}, "mean_frequency_cm-1": 179, "mean_frequency_by_element_cm-1": {"Ba": 82, "Ca": 184, "Ga": 157, "P": 238}, "debye_temperature_of_the_mean_frequency_K": 344, "widest_gap_cm-1": 19, "branch_groups": [{"branches": 25, "range_cm-1": [0, 310], "kinetic_energy_percent": {"P": 42, "Ba": 24, "Ga": 22, "Ca": 12}}, {"branches": 2, "range_cm-1": [329, 378], "kinetic_energy_percent": {"P": 76, "Ga": 22}}], "zero_point_energy_meV_per_atom": 33.3, "vibrational_free_energy_meV_per_atom": {"50 K": 33, "100 K": 29, "200 K": 10, "298 K": -20, "600 K": -152, "1000 K": -387}, "vibrational_entropy_J_per_K_mol_atoms": {"50 K": 3.8, "100 K": 11.4, "200 K": 24.2, "298 K": 33.1, "600 K": 49.9, "1000 K": 62.5}, "isochoric_heat_capacity_J_per_K_mol_atoms": {"50 K": 7.3, "100 K": 15.0, "200 K": 21.3, "298 K": 23.1, "600 K": 24.5, "1000 K": 24.8}, "isochoric_specific_heat_at_298_K_J_per_g_K": 0.36, "mean_on_site_force_constant_N_per_m": {"Ba": 62, "Ca": 88, "Ga": 127, "P": 112}, "rms_displacement_along_one_axis_at_298_K_Å": {"Ba": 0.104, "Ca": 0.097, "Ga": 0.094, "P": 0.092}, "rms_displacement_along_one_axis_at_0_K_Å": {"Ba": 0.041, "Ca": 0.051, "Ga": 0.044, "P": 0.052}, "rms_displacement_by_axis_at_298_K_Å": {"Ba": {"a": 0.103, "b": 0.103, "c": 0.107}, "Ca": {"a": 0.103, "b": 0.09, "c": 0.094}, "Ga": {"a": 0.094, "b": 0.091, "c": 0.102}, "P": {"a": 0.095, "b": 0.091, "c": 0.095}}}, "structure": {"cell": {"a": 15.546, "b": 4.024, "c": 7.554, "beta": 109.68}, "sites": [["Ba", "4i", 0.1253, 0, 0.549], ["Ca", "2a", 0, 0, 0], ["Ga", "4i", 0.3331, 0, 0.0229], ["P", "4i", 0.2109, 0, 0.1758], ["P", "4i", 0.4757, 0, 0.2511]], "relaxed_in": "r²SCAN+rVV10", "starting_structure": "a calculated one from the Alexandria database"}, "ground_state": {"method": "r²SCAN+rVV10", "program": "dft", "energy_above_hull_meV_per_atom": 0, "magnetic_order": "none"}, "notes_on_the_results": {"notes": ["The zone's boundary is listed only where a wave doubles the cell. The softest mode there has 52% of its kinetic energy on Ba, 25% on Ga and 17% on P, and moves the atoms mostly along b.", "The remaining notes are on the crystal's structure and ground state.", "In r²SCAN+rVV10, a gap as narrow as this crystal's is often half the real one, or less."]}, "run_times": {"this_property": ["r²SCAN+rVV10 single point, 81 runs: from 10 s (9 atoms, 288 k-points) to 36 s (18 atoms, 144 k-points) on 16 vCPUs (AMD EPYC), summing to 33 min.", "r²SCAN DFPT permittivity and Born charges with their ground state (9 atoms, 200 k-points, further k-points of its own for the field's response): 2.0 min on 16 vCPUs (AMD EPYC).", "phonopy, phonon spectrum and thermal properties from given force constants (9 atoms): 3 s on 4 vCPUs (AMD EPYC).", "phonopy, phonon density of states from given force constants (9 atoms): 2 s on 4 vCPUs (AMD EPYC).", "phonopy, phonon dispersion from given force constants (9 atoms): 2 s on 4 vCPUs (AMD EPYC).", "Together these used 9.2 vCPU-hours."]}}